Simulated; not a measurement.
{"formula": "LaAc2P3", "space_group": "Immm", "property": "effective masses", "method": {"name": "r²SCAN+rVV10 without spin–orbit coupling or phonons, as the bare bands' conductivity masses, averaged over each edge's carriers at 300 K", "program": "The DFT code and BoltzTraP2 26.3.1", "known_error": "In our tests against HSE06 with spin–orbit coupling, r²SCAN's mean masses were 8% off for the electrons of 12 semiconductors and 13% off for the holes of nine, which were mostly too light."}, "notes": ["A carrier's mass is the harmonic mean over directions.", "The distance to the next band is the least at one k-point, among the states within 0.1 eV of the edge.", "Spin–orbit coupling on its heavy atoms can change the masses markedly.", "Coordinates of k are in the reciprocal axes of the conventional cell."], "caution": "The crystal's structure or ground state is in some doubt; see the notes after the results.", "structure": {"cell": {"a": 4.39, "b": 6.217, "c": 13.176}, "sites": [["La", "2a", 0, 0, 0], ["Ac", "4i", 0, 0, 0.3332], ["P", "2d", 0.5, 0, 0.5], ["P", "4j", 0.5, 0, 0.1611]], "relaxed_in": "r²SCAN+rVV10", "starting_structure": "a calculated one from the Alexandria database"}, "values": {"electron_mass_mₑ": 0.18, "electron_masses_by_direction_mₑ": {"along c": 0.17, "along a": 0.18, "along b": 0.19}, "electron_density_of_states_mass_mₑ": 0.51, "effective_density_of_conduction_states_at_300_K_per_cm3": 9e+18, "conduction_bottom_at": "zone-boundary point k = (0, 0, 1)", "distance_to_the_next_conduction_band_eV": 0.69, "hole_mass_mₑ": 0.42, "hole_masses_by_direction_mₑ": {"along b": 0.4, "along a": 0.41, "along c": 0.43}, "hole_density_of_states_mass_mₑ": 1.1, "effective_density_of_valence_states_at_300_K_per_cm3": 3e+19, "valence_top_at": "Γ", "distance_to_the_next_valence_band_eV": 0.0}, "ground_state": {"method": "r²SCAN+rVV10", "program": "dft", "energy_above_hull_meV_per_atom": 10, "magnetic_order": "none"}, "notes_on_the_results": {"notes": ["Three bands meet at the valence top, to within 5 meV.", "The remaining notes are on the crystal's structure and ground state.", "In r²SCAN+rVV10, a gap as narrow as this crystal's is often half the real one, or less."]}, "run_times": {"this_property": ["r²SCAN+rVV10 single point with band energies (6 atoms, 135 k-points, bands at 65 k-points): 29 s on 4 vCPUs (Intel Xeon).", "r²SCAN+rVV10 single point with band energies, 5 runs (6 atoms, 135 k-points): from 8 s to 20 s (both of those: bands at 320 k-points) on 16 vCPUs, summing to 68 s.", "BoltzTraP2, band interpolation and Boltzmann transport (6 atoms, 6 bands, 778 irreducible k-points): 39 s on 4 vCPUs (AMD EPYC).", "Together these used 23 vCPU-minutes."]}}